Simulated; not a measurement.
{"formula": "TlPuS2", "space_group": "R-3m", "property": "refractive index and optical absorption", "method": {"name": "r²SCAN+rVV10 by independent particles, moved to HSE06's gap, without excitons, local fields, phonons or spin–orbit coupling", "program": "dft", "known_error": "We have no test on magnets, and in our tests on 54 other crystals with direct gaps over 1.2 eV, it missed the refractive index measured below the gap by 3% on average."}, "notes": ["Spin–orbit coupling, which is left out, splits a partly filled f shell, and may change the gap and this spectrum markedly.", "The onsets share the error of HSE06's gap. We have no test on such magnets, and in our tests on four magnetic dioxides of actinides HSE06 missed the measured gap by 0.3 eV on average.", "The remaining notes are on the crystal's structure and ground state.", "A partly filled 5f shell has several states in r²SCAN, and a calculation can end in one that is up to 0.1 eV per atom above the lowest, with another gap and another ranking of the magnetic orders.", "r²SCAN puts the filled 5f levels of plutonium too high and the empty ones too low, so the real gap may be much wider than r²SCAN's.", "r²SCAN+rVV10 can choose the wrong magnetic order, or give one to a crystal that really has none."], "caution": "Some of these results are doubtful; see the notes after them.", "values": {"refractive_index_at_long_wavelengths": 2.54, "electronic_permittivity": 6.43, "refractive_index_at_589_nm": 2.72, "refractive_index_at_589_nm_by_polarisation": {"across c": 2.81, "along c": 2.55}, "birefringence_at_long_wavelengths": 0.154, "birefringence_at_589_nm": 0.282, "abbe_number": null, "onset_of_direct_absorption_at_1_per_μm_eV": 2.63, "onset_above_band_gap_eV": 0.64, "onset_of_direct_absorption_at_10_per_μm_eV": 2.81, "direct_absorption_at_589_nm_per_μm": 0, "efficiency_of_an_ideal_solar_cell_0.5_μm_thick_by_direct_absorption_percent": 7.3}, "structure": {"cell": {"a": 4.114, "c": 22.06}, "sites": [["Tl", "3a", 0, 0, 0], ["Pu", "3b", 0, 0, 0.5], ["S", "6c", 0, 0, 0.2339]], "relaxed_in": "r²SCAN+rVV10", "starting_structure": "a calculated one from the Alexandria database"}, "ground_state": {"method": "r²SCAN+rVV10", "program": "dft", "energy_above_hull_meV_per_atom": 0, "magnetic_order": "antiferromagnetic", "kind_of_order_is_decided_in_this_method": false}, "notes_on_the_results": {"notes": ["Every transition is moved up by 1.85 eV, which makes the least direct gap 2.63 eV, as in HSE06. The band gap in HSE06 is 1.99 eV, and without phonons nothing is absorbed between the two.", "The transition across r²SCAN+rVV10's least direct gap is forbidden or nearly so: its Kane energy 2|p|²/m is under 0.01 eV. No transition at that point up to 3.0 eV higher has a mean Kane energy of 1 eV.", "Some polarisation reaches 1 per μm at 2.63 eV, and at 3.08 eV all of them do, a spread of 0.45 eV. By axis, it is first reached at 2.63 eV across c and 3.06 eV along c.", "Up to 10 eV, the mean ε₂, smoothed by 0.1 eV, has peaks of 2.5 at 2.9 eV, 4.5 at 4.1 eV and 13 at 6.4 eV.", "The mean index rises by 0.2869 from 656 to 486 nm, for an Abbe number of 6.0, which doesn't count, since the crystal absorbs at or near those wavelengths.", "Sunlight (AM1.5G) offers 14.8 mA/cm² above the band gap of 1.99 eV, of which a film 500 nm thick on a mirror, with no reflection at its front, absorbs 4.7 by direct transitions. With only the radiative loss of a perfect absorber with that gap, a film's efficiency would be 7.3%. With so indirect a gap a real film also absorbs with a phonon's help, as silicon does, and could be far more efficient. That is as uncertain as the absorption near the edge.", "The shift exceeds the gap that it corrects, so the strength of the absorption near the edge is uncertain. Where that absorption is strong, the index is uncertain too, even at long wavelengths. In a magnet one shift for all transitions is crude, and those within an ion's own shell, which colour many such crystals, are missing. Its magnetic order, with its orbitals, has less symmetry than the given structure, and so adds to any difference between polarisations. Domains, or warmth, would average that part out. With Tl and Pu, spin–orbit coupling could lower the edge by anything from almost nothing to about 1.2 eV, and no value from this spectrum is corrected for that. If p, d or f levels of Tl and Pu form a band edge, spin–orbit coupling mixes them, which can brighten a weak or forbidden transition, though not one that parity forbids, and can shrink the spread between polarisations. r²SCAN+rVV10 misplaces the f levels of Pu, so the transitions from or to them are unreliable.", "The order of its spins splits polarisations that the given structure makes alike, so the spread of the onsets is unsure, and the birefringence may owe something to that order.", "The remaining notes are on the crystal's structure and ground state.", "The ground state's moments on plutonium are the spins alone, without the orbital moments that spin–orbit coupling brings. The real moments on plutonium, and their order, may be quite different, or they may vanish.", "The magnetic order is undecided, since the lowest states are too close to rank with confidence.", "A distortion to a lower symmetry strains the crystal by up to 0.8%, which is averaged out in the structure that is given."]}, "run_times": {"this_property": ["HSE06 single point with band energies, 2 runs (8 atoms, 36 k-points, bands at 8 k-points, spin-polarised): 20 to 52 min each on 16 vCPUs.", "PBEsol+U single point, 2 runs (8 atoms, 12 k-points, spin-polarised): 6 to 9 s each on 4 vCPUs.", "PBEsol+U search for the lowest filling of the orbitals (8 atoms, 12 k-points, spin-polarised, light settings): 82 s on 4 vCPUs (Intel Xeon).", "r²SCAN+rVV10 single point with independent-particle optics, 2 runs (8 atoms, 200 k-points, spin-polarised): 85 s (1 k-point for the optics, 37 empty bands) and 4.2 min (64 empty bands, k·p interpolation between the k-points) on 16 vCPUs (AMD EPYC).", "Together these used 21 vCPU-hours."]}}